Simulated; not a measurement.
{"formula": "Fe4Ni15Al", "space_group": "P4/mmm", "property": "magnetocrystalline anisotropy and orbital moments", "method": {"name": "r²SCAN with spin–orbit coupling, in the projected form, by second variation, summed by tetrahedra", "program": "dft", "known_error": "On 20 ferromagnetic metals in our tests, given their measured structures and orders, it had the measured easy direction for 16 and the anisotropy constant within a factor of two for 10, but another order can reverse its sign. r²SCAN has no unique form for spins that can tilt. On 60 random magnets with small cells, in the DFT code but with smearing, older PAW data and coarser k-meshes, the spin–orbit part in its multicollinear form, which we trust less, differed from the projected form's by a median of 21%, and had the other sign for 6. In the projected form, second variation came within 10% of self-consistent runs for 56 of the 58 of those that had both."}, "notes": ["The anisotropy is for 0 K, and includes the dipolar energy. We haven't tested the orbital moments against measurements.", "An element's sites are numbered as they come in the structure.", "The remaining notes are on the crystal's structure and ground state.", "r²SCAN can give a metal moments that are too large, or that the real one lacks, and can choose the wrong order."], "caution": "Some of these results are doubtful; see the notes after them.", "values": {"anisotropy_constant_MJ_per_m3": -0.1, "anisotropy_energy_meV_per_magnetic_atom": -0.0078, "easy_plane_at_right_angles_to": "c", "direction_is_clear_of_the_k_point_error": true, "field_that_turns_it_out_of_the_plane_T": 0.22, "spin_magnetisation_T": 1.19, "orbital_moments_μB": {"spins along c": {"Fe1": 0.051, "Fe2": 0.052, "Ni1": 0.018, "Ni2": 0.044, "Ni3": 0.043, "Ni4": 0.045, "Ni5": 0.034, "Ni6": 0.044}, "spins along a": {"Fe1": 0.05, "Fe2": 0.052, "Ni1": 0.025, "Ni2": 0.045, "Ni3": 0.041, "Ni4": 0.044, "Ni5": 0.033, "Ni6": 0.045}}}, "structure": {"cell": {"a": 3.519, "c": 17.572}, "sites": [["Fe", "2g", 0, 0, 0.1999], ["Fe", "2g", 0, 0, 0.3999], ["Ni", "1c", 0.5, 0.5, 0], ["Ni", "2e", 0, 0.5, 0.5], ["Ni", "2h", 0.5, 0.5, 0.2008], ["Ni", "2h", 0.5, 0.5, 0.4002], ["Ni", "4i", 0, 0.5, 0.1017], ["Ni", "4i", 0, 0.5, 0.3004], ["Al", "1a", 0, 0, 0]], "relaxed_in": "r²SCAN", "starting_structure": "a calculated one from the Alexandria database"}, "ground_state": {"method": "r²SCAN", "program": "dft", "energy_above_hull_meV_per_atom": 0, "magnetic_order": "ferromagnetic"}, "notes_on_the_results": {"notes": ["Spin–orbit coupling is added to the collinear state by second variation. In r²SCAN the spin moments within atomic spheres are Fe1 3.20, Fe2 3.20, Ni1 0.44, Ni2 0.81, Ni3 0.78, Ni4 0.80, Ni5 0.62, Ni6 0.82, Al −0.04 μB. The magnetic atoms are taken to be those of Fe1, Fe2, Ni2, Ni3, Ni4, Ni5 and Ni6.", "The spins lie in the plane at right angles to c. Along c they cost 0.0078 meV per magnetic atom more, so K = −0.103 MJ/m³, to within about 0.015 from the k-points and how they are summed.", "In meV per magnetic atom, the energy along a less that along c is made of −0.0003 from spin–orbit coupling in second variation with smearing, −0.0018 from removing the smearing and −0.0057 from the dipolar fields between the atoms (without a sample's shape). Half the change in each element's spin–orbit energy is Fe +0.0043, Ni −0.0045, Al +0.0000. That splits what two elements cause together equally between them, and would add up to the first part if second order were exact. The shares leave out what removing the smearing adds, so they are at best a rough guide to which element causes the anisotropy.", "Orbital moments are means over a site's atoms, projected on orthogonalised (Löwdin) atomic orbitals, in second variation, and positive where parallel to the atom's spin.", "As a magnet it has no easy axis, and so no magnetic hardness.", "The elements' parts nearly cancel, so second variation may be far off a self-consistent result.", "The dipolar part is summed over the spin density of the run without spin–orbit coupling. It leaves out each atom's field on itself, taking an atom to be all the points that lie nearest to it.", "In its projected form, r²SCAN sees the spin density only along the direction that is being tested, so a tilt of the spins away from that direction has no exchange field.", "The finest k-mesh has 2,904 points. The directions' energies are summed on it by tetrahedra, which have no smearing but converge more slowly with the k-mesh. The density, the spin and orbital moments and the elements' shares have a Gaussian smearing of 0.1 eV. The PAW data and the cutoff, of 561 eV, are the defaults of the DFT code."]}, "run_times": {"this_property": ["r²SCAN single point (20 atoms, 363 k-points, spin-polarised): 87 s on 8 vCPUs (Intel Xeon).", "NumPy and SciPy, dipolar sum over the spin density: 16 s on 8 vCPUs (Intel Xeon).", "r²SCAN single point with force-theorem magnetic anisotropy, continued from the converged state (20 atoms, 363 k-points, 2,904-point k-mesh for the non-self-consistent bands, spin-polarised): 19 min on 8 vCPUs (Intel Xeon).", "Together these used 2.8 vCPU-hours."]}}